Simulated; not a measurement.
{"formula": "SrRhSb2", "space_group": "Cmcm", "property": "Mössbauer parameters", "of": {"nucleus": "121Sb"}, "method": {"name": "r²SCAN+rVV10", "program": "dft", "known_error": "In our tests its isomer shifts missed 16 measured ones by 0.5 mm/s on average, and its quadrupole couplings missed 83 measured ones of various elements, three of them Sb's, by 10% in the median."}, "notes": ["The parameters are for atoms at rest. Velocities are for the γ ray of 37.13 keV. The coupling is eQVzz, for the ground level's tabulated quadrupole moment Q of −543 mb (Stone, IAEA, INDC(NDS)-0833, 2021). A site's number counts its element's sites in the structure's order.", "The isomer shift is against InSb, from the density at the nucleus by a straight line that is fitted to the measured shifts of 16 sites. In our tests that line put InSb itself at +0.47 mm/s, and not at zero. How well it ranks similar crystals hasn't been tested.", "Spin–orbit coupling is left out, which can move the gradients at and beside Sb. In our tests it moved some heavy elements' by next to nothing, and Bi's in Bi₂Se₃ by over half."], "structure": {"cell": {"a": 4.651, "b": 18.318, "c": 4.812}, "sites": [["Sr", "4c", 0, 0.108, 0.25], ["Rh", "4c", 0, 0.3142, 0.25], ["Sb", "4c", 0, 0.4544, 0.25], ["Sb", "4c", 0, 0.7471, 0.25]], "relaxed_in": "r²SCAN+rVV10", "starting_structure": "a calculated one from the Alexandria database"}, "values": {"sites": {"Sb1": {"isomer_shift_mm_per_s": -0.56, "quadrupole_coupling_mm_per_s": -11.64, "Vzz_1e21_V_per_m2": 26.6, "asymmetry": 0.53, "Vzz_axis": "along c"}, "Sb2": {"isomer_shift_mm_per_s": 1.1, "quadrupole_coupling_mm_per_s": 6.87, "Vzz_1e21_V_per_m2": -15.7, "asymmetry": 0.17, "Vzz_axis": "along b"}}, "mean_isomer_shift_mm_per_s": 0.27}, "ground_state": {"method": "r²SCAN+rVV10", "program": "dft", "energy_above_hull_meV_per_atom": 44, "magnetic_order": "none"}, "notes_on_the_results": {"notes": ["By Löwdin's projections, Sb1's valence shell holds 1.58 s and 3.46 p electrons, of which the p orbital along the axis of Vzz holds 0.97 electrons, and the two across it 1.24 each on average; Sb2's valence shell holds 1.52 s and 3.34 p electrons, of which the p orbital along the axis of Vzz holds 1.25 electrons, and the two across it 1.04 each on average. These counts move charge from anions to cations, so they compare only between sites with like neighbours, and to about 0.03 electron. In our tests such counts followed large changes of a gradient, but not always those of about 10%. In a few test crystals an s electron was worth about −19 mm/s of shift, and a p electron +1."]}, "run_times": {"this_property": ["r²SCAN+rVV10 single point with electric field gradients, 2 runs (8 atoms): 14 s (1,080 k-points) and 24 s (1,944 k-points) on 16 vCPUs (AMD EPYC).", "r²SCAN+rVV10 single point (8 atoms, 450 k-points): 13 s on 16 vCPUs (AMD EPYC).", "Together these used 14 vCPU-minutes."]}}